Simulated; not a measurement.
{"formula": "BaNi(CO3)2", "space_group": "R-3", "property": "refractive index and optical absorption", "method": {"name": "r²SCAN+U by independent particles, moved to HSE06's gap, without excitons, local fields, phonons or spin–orbit coupling", "program": "dft", "known_error": "We have no test on magnets, and in our tests on 54 other crystals with direct gaps over 1.2 eV, it missed the refractive index measured below the gap by 3% on average."}, "notes": ["In a magnet one shift for all transitions is crude, and those within an ion's own shell, which colour many such crystals, are missing.", "The onsets share the error of HSE06's gap. In our tests on 44 magnetic insulators of 3d metals, HSE06 missed the measured gap, mostly an edge of absorption, by 0.7 eV on average, and was usually too wide.", "The remaining notes are on the crystal's structure and ground state.", "In our tests on oxides of divalent Mn or Ni, the gap in r²SCAN with a U was mostly too narrow, by up to 1.8 eV.", "r²SCAN+U can choose the wrong magnetic order, or give one to a crystal that really has none."], "caution": "Some of these results are doubtful; see the notes after them.", "structure": {"cell": {"a": 4.982, "c": 17.132}, "sites": [["Ba", "3a", 0, 0, 0], ["Ni", "3b", 0, 0, 0.5], ["C", "6c", 0, 0, 0.2353], ["O", "18f", 0.0791, 0.2883, 0.238]], "relaxed_in": "r²SCAN+U (U = 2.4 eV on Ni)", "starting_structure": "a guess, made by putting other elements into a known structure and scaling its cell"}, "values": {"refractive_index_at_long_wavelengths": 1.71, "electronic_permittivity": 2.91, "refractive_index_at_589_nm": 1.73, "refractive_index_at_589_nm_by_polarisation": {"across c": 1.79, "along c": 1.6}, "birefringence_at_long_wavelengths": 0.176, "birefringence_at_589_nm": 0.187, "abbe_number": 54, "onset_of_direct_absorption_at_1_per_μm_eV": 5.48, "onset_above_band_gap_eV": 0.23, "onset_of_direct_absorption_at_10_per_μm_eV": 6.32, "direct_absorption_at_589_nm_per_μm": 0, "efficiency_of_an_ideal_solar_cell_0.5_μm_thick_by_direct_absorption_percent": 0.0}, "ground_state": {"method": "r²SCAN+U", "program": "dft", "energy_above_hull_meV_per_atom": 34, "magnetic_order": "antiferromagnetic"}, "notes_on_the_results": {"notes": ["Every transition is moved up by 1.30 eV, which makes the least direct gap 5.27 eV, as in HSE06. That is also its band gap, to within 0.02 eV.", "The transition across r²SCAN+U's least direct gap is forbidden or nearly so: its Kane energy 2|p|²/m is under 0.01 eV. No transition at that point up to 3.0 eV higher has a mean Kane energy of 1 eV.", "Some polarisation reaches 1 per μm at 5.44 eV, and at 5.61 eV all of them do, a spread of 0.17 eV. By axis, it is first reached at 5.47 eV across c and 5.50 eV along c.", "Up to 12 eV, the mean ε₂, smoothed by 0.1 eV, has a peak of 2.8 at 9.1 eV.", "The order of its spins splits polarisations that the given structure makes alike, so the spread of the onsets is unsure, and the birefringence may owe something to that order."]}, "run_times": {"this_property": ["HSE06 single point with band energies (20 atoms, 24 k-points, bands at 5 k-points, spin-polarised): 50 s on 16 vCPUs (AMD EPYC).", "r²SCAN+U single point with independent-particle optics (20 atoms, 200 k-points, 148 bands, k·p interpolation between the k-points, spin-polarised): 90 s on 16 vCPUs (AMD EPYC).", "r²SCAN+U single point with independent-particle optics (20 atoms, 200 k-points, 1 k-point for the optics, 54 empty bands, spin-polarised): 60 s on 16 vCPUs (AMD EPYC).", "Together these used 53 vCPU-minutes."]}}